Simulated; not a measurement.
{"formula": "Hf5Co2", "space_group": "C2/c", "property": "electric field gradients and quadrupole couplings", "method": {"name": "r²SCAN", "program": "dft", "known_error": "In our tests on 74 crystals, 83 quadrupole couplings of various elements lay typically 10% from the measured ones, and within 25% four times in five, though small ones can be far off."}, "notes": ["The gradients are for atoms at rest. Vzz is the tensor's principal value of largest size. A coupling is the size of eQVzz/h, for the isotope's tabulated quadrupole moment Q (Stone, IAEA, INDC(NDS)-0833, 2021). A site's number counts its element's sites in the structure's order.", "Spin–orbit coupling is left out, which can move the gradients at and beside Hf. In our tests it moved some heavy elements' by next to nothing, and Bi's in Bi₂Se₃ by over half.", "The remaining notes are on the crystal's structure and ground state.", "r²SCAN puts the magnetic metals Cr, Fe and Co too low in energy beside many of their compounds, so one that has been made can seem unstable, most of all where that element is among its competing phases."], "caution": "Some of these results are doubtful; see the notes after them.", "values": {"sites": {"Hf1": {"Vzz_1e21_V_per_m2": -7.93, "asymmetry": 0.22, "isotope": "177Hf", "quadrupole_coupling_size_MHz": 646, "highest_NQR_line_MHz": 138}, "Hf2": {"Vzz_1e21_V_per_m2": -15.8, "asymmetry": 0.76, "isotope": "177Hf", "quadrupole_coupling_size_MHz": 1285, "highest_NQR_line_MHz": 258}, "Hf3": {"Vzz_1e21_V_per_m2": -24.3, "asymmetry": 0.58, "isotope": "177Hf", "quadrupole_coupling_size_MHz": 1983, "highest_NQR_line_MHz": 410}, "Co": {"Vzz_1e21_V_per_m2": 5.35, "asymmetry": 0.75, "Vzz_axis": "at 53° to its shortest bond (to Hf)", "isotope": "59Co", "quadrupole_coupling_size_MHz": 54.4, "highest_NQR_line_MHz": 11.0}}}, "structure": {"cell": {"a": 14.748, "b": 5.828, "c": 6.202, "beta": 95.34}, "sites": [["Hf", "4e", 0, 0.0619, 0.25], ["Hf", "8f", 0.0934, 0.3882, 0.9269], ["Hf", "8f", 0.2198, 0.0644, 0.3046], ["Co", "8f", 0.1111, 0.2073, 0.5639]], "relaxed_in": "r²SCAN", "starting_structure": "a calculated one from the Open Quantum Materials Database"}, "ground_state": {"method": "r²SCAN", "program": "dft", "energy_above_hull_meV_per_atom": 78, "magnetic_order": "none"}, "notes_on_the_results": {"notes": ["By Löwdin's projections, Co's d orbitals hold 7.89 electrons, and dxy + dx²−y² − (dxz + dyz)/2 − dz² is −0.01, with z along the axis of Vzz. These counts move charge from anions to cations, so they compare only between sites with like neighbours, and to about 0.03 electron. A positive imbalance makes Vzz more positive, but uneven p orbitals, which aren't counted, often outweigh it.", "At Hf1, Hf2 and Hf3, a coarser mesh of k-points may change the gradient by up to a quarter, or by 0.04 × 10²¹ V/m² where it is small."]}, "run_times": {"this_property": ["r²SCAN single point with electric field gradients, 2 runs (14 atoms): 39 s (384 k-points) and 63 s (750 k-points) on 16 vCPUs (Intel Xeon).", "r²SCAN single point (14 atoms, 384 k-points): 61 s on 16 vCPUs (Intel Xeon).", "Together these used 43 vCPU-minutes."]}}